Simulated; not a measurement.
{"formula": "Sc4C5", "space_group": "Pbam", "property": "Bader charges", "method": {"name": "r²SCAN, with Bader's analysis of the density", "program": "our DFT code", "known_error": "In our tests on over 100 crystals, our DFT code's and VASP's mean charges of an element differed by 0.01 e in the median, and by about 0.3 e at most, in perchlorates, where our DFT code's match a calculation with all the electrons."}, "notes": ["Sites are numbered by element in the order of the structure's list, and are given only where an element's atoms differ by 0.05 e or more.", "A Bader charge is not an oxidation state: in a salt it's usually smaller, and in an alloy it also counts how the atoms share the space.", "Our own script averages the atoms' charges, and gives any maximum of the density on a bond between two like atoms of a non-metal or metalloid to those atoms.", "Electrons between the atoms, as in an electride, count as an atom's unless the density has a maximum there."], "values": {"mean_charges_e": {"Sc": 1.7, "C": -1.36}, "charges_of_unlike_sites_e": {"C1": -2.19, "C2": -1.11, "C3": -1.2}, "mean_basin_volumes_Å3": {"Sc": 10.3, "C": 14.9}}, "structure": {"cell": {"a": 6.122, "b": 11.16, "c": 3.383}, "sites": [["Sc", "4g", 0.1048, 0.1937, 0], ["Sc", "4h", 0.2402, 0.9569, 0.5], ["C", "2a", 0, 0, 0], ["C", "4h", 0.096, 0.6502, 0.5], ["C", "4h", 0.1417, 0.7664, 0.5]], "relaxed_in": "r²SCAN", "starting_structure": "a calculated one from the Open Quantum Materials Database"}, "ground_state": {"method": "r²SCAN", "program": "our DFT code", "energy_above_hull_meV_per_atom": 19, "magnetic_order": "none"}, "run_times": {"this_property": ["Our DFT code, r²SCAN single point with Bader charges (18 atoms, 396 k-points): 13 s on 16 vCPUs (AMD EPYC)."]}}